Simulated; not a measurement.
{"formula": "CsGdZnTe3", "space_group": "Cmcm", "property": "Bader charges", "method": {"name": "r²SCAN+rVV10, with Bader's analysis of the density", "program": "our DFT code", "known_error": "In our tests on over 100 crystals, our DFT code's and VASP's mean charges of an element differed by 0.01 e in the median, and by about 0.3 e at most, in perchlorates, where our DFT code's match a calculation with all the electrons."}, "notes": ["Sites are numbered by element in the order of the structure's list, and are given only where an element's atoms differ by 0.05 e or more.", "A Bader charge is not an oxidation state: in a salt it's usually smaller, and in an alloy it also counts how the atoms share the space.", "Our own script averages the atoms' charges, and gives any maximum of the density on a bond between two like atoms of a non-metal or metalloid to those atoms.", "The values leave out spin–orbit coupling.", "The remaining notes are on the crystal's structure and ground state.", "The gap in r²SCAN+rVV10 is typically 20 to 30% too narrow, by our tests.", "With spin–orbit coupling a gap in r²SCAN+rVV10 is usually too narrow, so it needn't be nearer the real one than the gap without.", "r²SCAN+rVV10 can choose the wrong magnetic order, or give one to a crystal that really has none."], "caution": "The crystal's structure or ground state is in some doubt; see the notes after the results.", "structure": {"cell": {"a": 4.413, "b": 16.711, "c": 11.714}, "sites": [["Cs", "4c", 0, 0.2563, 0.25], ["Gd", "4a", 0, 0, 0], ["Zn", "4c", 0, 0.5403, 0.25], ["Te", "4c", 0, 0.9419, 0.25], ["Te", "8f", 0, 0.376, 0.5592]], "relaxed_in": "r²SCAN+rVV10", "starting_structure": "a measured one from the Crystallography Open Database"}, "values": {"mean_charges_e": {"Cs": 0.79, "Gd": 1.76, "Zn": 0.53, "Te": -1.02}, "charges_of_unlike_sites_e": {"Te1": -0.99, "Te2": -1.04}, "mean_basin_volumes_Å3": {"Cs": 39.1, "Gd": 18.5, "Zn": 16.6, "Te": 47.3}}, "ground_state": {"method": "r²SCAN+rVV10", "program": "our DFT code", "energy_above_hull_meV_per_atom": 0, "magnetic_order": "antiferromagnetic"}, "notes_on_the_results": {"notes": ["The remaining notes are on the crystal's structure and ground state.", "The ground state's band edges weren't searched for again with spin–orbit coupling, so its gap with that may be too wide."]}, "run_times": {"this_property": ["Our DFT code, r²SCAN+rVV10 single point with Bader charges (24 atoms, 72 k-points, spin-polarised): 1.8 min on 16 vCPUs (AMD EPYC)."]}}